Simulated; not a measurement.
{"formula": "BaPbI4", "space_group": "C2/m", "property": "orbital make-up of the electronic states", "method": {"name": "r²SCAN+rVV10, with Löwdin's projections of the states", "program": "our DFT code", "known_error": "In our tests on 61 crystals, our DFT code and VASP agreed within 0.05 eV on a centre and 1 point on a share nine times in ten, but another choice of orbitals often changes a share by 10 to 60% of itself, and typically moves a centre by 0.1 eV, or by 0.3 for an early metal's d and 0.7 for a metal's p."}, "notes": ["Our DFT code projects the states on free atoms' orbitals, made orthogonal by Löwdin's method, and our own script averages over energy, so counts and shares are approximate.", "A shell's centre is the mean energy of the middle 80% of its filled states, over all its element's atoms, and its marks are the means around their 10% and 90% points. Its count includes its share of the bonds, so a formally empty shell has one too.", "Energies are from the valence-band top, and states are counted down to −17 eV. A shell may have gaps between its marks, so its centre is a mean and needn't be a level. Weight in a distant band can pull a mark far out, and the centre too.", "The shares of the highest filled and the lowest empty state are means over any states that are degenerate with them. Those within 0.3 eV can differ, since a flatter band nearby can outweigh that state.", "The rest of the states lies in shells that aren't named, such as most elements' outer s, or in no orbital, as between the atoms. Most metals' empty p shells aren't projected on, so their neighbours' counts and shares take in part of that weight.", "The empty d shell of Ba is projected on for the shares, and not for the counts.", "The d shell of Ba is wide enough to take in part of the neighbours' states, so its weight in the filled states can be too high.", "These states are calculated without spin–orbit coupling, which would split Ba 5p, I 5p and Pb 6p.", "The remaining notes are on the crystal's structure and ground state.", "Without spin–orbit coupling, the gap in r²SCAN+rVV10 of a halide of Tl or Pb is typically about 10% too narrow.", "With spin–orbit coupling a gap in r²SCAN+rVV10 is usually too narrow, so it needn't be nearer the real one than the gap without."], "values": {"filled_shells": {"Ba 5p": {"electrons_per_atom": 6.0, "centre_eV": -12.16, "lower_mark_eV": -12.5, "upper_mark_eV": -11.1}, "Pb 6s": {"electrons_per_atom": 2.0, "centre_eV": -6.69, "lower_mark_eV": -8.2, "upper_mark_eV": -1.7}, "Pb 6p": {"electrons_per_atom": 1.6, "centre_eV": null, "lower_mark_eV": null, "upper_mark_eV": -1.4}, "I 5p": {"electrons_per_atom": 5.5, "centre_eV": -1.17, "lower_mark_eV": -2.2, "upper_mark_eV": -0.4}}, "shares_within_0.3_eV_of_the_valence_band_top_percent": {"I 5p": 83, "Pb 6s": 12, "Ba 5d": 4, "the rest": 1}, "shares_within_0.3_eV_of_the_conduction_band_bottom_percent": {"Pb 6p": 76, "I 5p": 12, "Ba 5d": 1, "the rest": 11}, "shares_of_the_highest_filled_state_percent": {"I 5p": 84, "Pb 6s": 14, "Ba 5d": 2, "the rest": 1}, "shares_of_the_lowest_empty_state_percent": {"Pb 6p": 79, "I 5p": 9, "the rest": 12}}, "structure": {"cell": {"a": 16.173, "b": 4.813, "c": 8.417, "beta": 121}, "sites": [["Ba", "2a", 0, 0, 0], ["Pb", "2d", 0, 0.5, 0.5], ["I", "4i", 0.1312, 0, 0.781], ["I", "4i", 0.367, 0, 0.6825]], "relaxed_in": "r²SCAN+rVV10", "starting_structure": "a calculated one, made by putting other elements into a structure from the Materials Project or the Crystallography Open Database and relaxing it with the learned potential PET-OMat"}, "ground_state": {"method": "r²SCAN+rVV10", "program": "our DFT code", "energy_above_hull_meV_per_atom": 61, "magnetic_order": "none"}, "notes_on_the_results": {"notes": ["Part of Pb 6p lies far down, among the s bands, which pull its lower mark down to −10.5 eV, and can pull its centre too, which comes out at −2.79 eV, so neither is given as a value.", "The highest energy at which Ba 5p holds most of the states is −12.04 eV, and the next band begins 0.15 eV above that."]}, "run_times": {"this_property": ["Our DFT code, r²SCAN+rVV10 single point with density of states, 2 runs (6 atoms, 144 k-points, 1,152-point k-mesh for the density of states): 23 to 43 s each on 16 vCPUs (AMD EPYC).", "Of these, the runs added for the analysis of the shells (methods run: r²SCAN+rVV10) used 6.1 vCPU-minutes.", "Of these, the runs added for the analysis of the band edges (methods run: r²SCAN+rVV10) used 11 vCPU-minutes.", "A calculation may also rest on runs that weren't added for it."]}}